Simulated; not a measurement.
{"material": "amorphous As₂₉In₁₇Se₅₄", "nominal_atomic_percent": {"As": 29.0, "In": 17.0, "Se": 54.0}, "how_its_cells_were_made": "A learned potential (a NEP) cooled 6 melts of about 100 atoms (starting temperature 1200 K) at 0.7 K/ps, under 0.3 GPa, and another, PET-MAD, annealed them. VASP, in r²SCAN+rVV10 without spin, then relaxed each glass's atoms and volume at 0 K. The melts were cooled under a load, which was chosen to bring six trial glasses near their measured densities. So fast a quench leaves more disorder than a real glass has, and the composition may really crystallise or unmix.", "cell": "Number 2 of 6. One cell's values scatter about the glass's.", "atoms_in_the_cell": {"As": 29, "In": 17, "Se": 54}, "structure": {"method": "A learned potential's quench, last relaxed in r²SCAN+rVV10 by our DFT code.", "cubic_cell_side_angstrom": 14.134, "positions_angstrom": {"As": [[6.34, 5.33, 11.79], [9.23, 2.41, 7.61], [6.52, 7.18, 5.74], [1.64, 12.73, 7.8], [14.1, 3.53, 1.14], [12.45, 9.86, 12.29], [9.56, 7.89, 13.13], [12.74, 2.0, 9.05], [11.75, 8.42, 0.08], [6.69, 10.3, 13.92], [8.84, 12.47, 12.96], [8.77, 9.32, 11.14], [2.63, 0.91, 7.62], [12.59, 3.68, 3.11], [4.08, 11.99, 7.5], [0.27, 5.92, 0.21], [10.38, 3.71, 1.82], [13.42, 1.34, 14.1], [4.68, 3.8, 10.87], [3.5, 4.67, 6.97], [12.39, 10.65, 6.62], [4.63, 2.11, 3.35], [3.35, 7.06, 10.34], [10.17, 5.67, 12.15], [0.3, 14.13, 3.03], [11.04, 2.55, 5.83], [12.05, 8.54, 5.23], [4.93, 0.08, 8.2], [4.23, 9.68, 0.18]], "In": [[2.67, 0.55, 11.31], [1.78, 10.24, 10.79], [0.97, 11.86, 14.06], [7.7, 1.51, 1.48], [1.28, 6.34, 3.96], [10.16, 1.7, 11.91], [11.36, 8.04, 9.08], [8.65, 8.9, 2.81], [3.27, 4.33, 14.13], [6.67, 1.01, 11.38], [8.7, 10.8, 6.03], [11.77, 12.37, 1.44], [11.89, 0.06, 5.89], [7.82, 3.56, 4.57], [5.42, 10.29, 4.12], [0.69, 7.77, 7.4], [6.68, 13.87, 4.9]], "Se": [[6.33, 2.76, 9.47], [8.76, 7.55, 9.58], [10.6, 10.52, 8.21], [6.54, 12.73, 13.51], [12.06, 0.45, 2.87], [3.64, 10.68, 2.23], [10.49, 3.19, 9.55], [7.8, 12.98, 7.06], [4.42, 2.17, 12.77], [8.33, 4.54, 6.95], [5.04, 6.17, 13.57], [12.18, 6.64, 11.27], [2.08, 3.0, 1.98], [8.82, 1.18, 3.89], [12.28, 6.79, 6.9], [12.01, 13.96, 8.55], [11.1, 11.84, 4.94], [8.96, 13.71, 10.84], [1.32, 8.68, 5.13], [8.01, 2.65, 13.14], [1.49, 0.39, 13.75], [3.62, 9.21, 9.33], [1.12, 12.7, 10.2], [1.81, 4.17, 5.41], [1.34, 4.92, 12.46], [11.1, 9.82, 1.89], [4.87, 13.36, 10.46], [4.17, 12.53, 5.13], [5.55, 2.12, 5.58], [12.71, 2.15, 12.02], [6.45, 9.35, 11.72], [0.56, 9.27, 12.95], [9.61, 8.35, 5.25], [1.91, 2.19, 9.46], [6.16, 9.41, 6.6], [5.55, 0.12, 2.27], [13.86, 9.31, 9.2], [4.31, 6.25, 5.39], [0.15, 11.68, 2.4], [6.22, 7.7, 3.4], [11.39, 5.08, 0.05], [9.78, 14.01, 0.4], [5.53, 6.38, 9.63], [12.53, 12.19, 12.97], [3.37, 11.5, 12.95], [12.95, 3.27, 7.04], [6.15, 3.7, 2.37], [2.21, 6.68, 1.48], [8.0, 7.49, 0.66], [12.87, 6.04, 3.28], [7.73, 11.34, 3.34], [0.38, 14.1, 5.34], [1.97, 5.83, 8.65], [9.38, 5.28, 3.24]]}}, "density": {"method": "The volume that VASP's r²SCAN+rVV10 gave after the learned potential's quench.", "known_error": "It was about 4% under the measured density in 32 chalcogenide glasses and films.", "g_per_cm3": 4.93}, "thermal_conductivity": {"method": "Calculated by the harmonic theory of Allen and Feldman, in r²SCAN+rVV10 without spin, by our plane-wave PAW DFT code. That relaxed the cell's atoms again at its volume, to 0.003 eV/Å, and found its force constants by perturbation theory, at 300 eV and Γ. They were interpolated to 4×4×4 wavevectors, with the long-ranged forces of the Born charges. A mode's diffusivity sums its couplings to the others by the heat flux, and we gave that sum's delta function a Gaussian's standard deviation of 0.4 meV, which is four spacings of the lower half of the modes. The modes have Bose–Einstein statistics, and the structure is frozen at every temperature. Anharmonicity, the long free paths of sound waves, any electrons' heat and a film's interfaces are left out.", "known_error": "It usually reads low, and it failed its check on changes. For about 35 chalcogenide glasses and films at room temperature, it gave a median of about 0.75 of the measured value, and 0.6 to 1.15 for eight in ten. Most bulk selenides read about 0.7, as did Ge₂Sb₂Te₅, the best-measured film, while one laboratory's films and two Te-rich glasses mostly read high. It followed the changes among bulk Ge–Ga–Se glasses, but among like tellurides it did worse than assuming none. Other temperatures are unchecked, and many such glasses soften or crystallise below 600 K.", "at_300_k_w_per_m_k": 0.159, "along_x_y_and_z_at_300_k_w_per_m_k": [0.171, 0.135, 0.172], "by_temperature_w_per_m_k": {"100 K": 0.143, "150 K": 0.152, "200 K": 0.156, "250 K": 0.158, "300 K": 0.159, "400 K": 0.16, "500 K": 0.161, "600 K": 0.161}}, "dielectric_response": {"method": "Perturbation theory in r²SCAN+rVV10 by our DFT code, on one shifted k-point, with the ions' part from the harmonic modes at Γ. One soft mode can dominate that part in a cell.", "known_error": "These weren't checked against measurements, and defect levels in a quenched cell's gap can inflate them. In 99 chalcogenide cells the electronic constant was a median 6% above that of a method in VASP, and the static one 9%.", "electronic_dielectric_constant": 8.93, "static_dielectric_constant": 15.1, "mean_born_charges_e": {"As": 1.26, "In": 3.16, "Se": -1.67}}, "run_times": ["r²SCAN+rVV10 relaxation, perturbation theory with a field and Allen–Feldman sums in our DFT code (100 atoms): 1,206 s on 16 vCPUs (AMD EPYC)."]}